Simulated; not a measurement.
{"formula": "SrS", "space_group": "Pm-3m", "property": "Seebeck coefficient against doping and temperature", "of": {"carriers": "electrons"}, "method": {"name": "Boltzmann equation at a constant relaxation time, on HSE06's bands with spin–orbit coupling, as our own script fitted them to its levels and r²SCAN's", "program": "The DFT code and BoltzTraP2 26.3.1", "known_error": "In our only tests with gaps over 1 eV in r²SCAN, on three oxides and TiCoSb, whose gaps reach 2.2 eV, it fell short of all 14 measured coefficients, typically by a third."}, "notes": ["BoltzTraP2 interpolated the bands from 200 k-points that symmetry leaves distinct, and misses further points near the edges by about 2 meV.", "Each mass is that of one parabolic band with as many electrons and the same conductivity or Seebeck coefficient.", "While one sign of carrier conducts, the coefficient depends on how the relaxation time changes with energy, and not on its length. The second set of values has scattering in proportion to the density of states, which in doped crystals missed measurements by more, nearly always falling short, and sometimes had the wrong sign.", "Doping only moves the Fermi level in the static crystal's bands, which is crude at 10²¹ per cm³. Phonon drag and polarons are left out, and whether the crystal can be so doped or so heated isn't calculated.", "The remaining notes are on the crystal's structure and ground state.", "A real form can lie above another if it is made at high pressure or temperature. DFT can also misrank two forms, as r²SCAN puts rutile above anatase, and hcp Co above bcc.", "The gap in r²SCAN is typically 20 to 30% too narrow, by our tests."], "values": {"net_doping_per_cm3": [1e+18, 1e+19, 1e+20, 1e+21], "seebeck_coefficient_microvolt_per_K": {"300 K": [-472, -278, -121, -42], "600 K": [-588, -391, -210, -80], "900 K": [-656, -459, -269, -112]}, "seebeck_coefficient_with_scattering_by_density_of_states_microvolt_per_K": {"300 K": [-412, -220, -63, -25], "600 K": [-508, -312, -135, -47], "900 K": [-573, -376, -191, -68]}, "conductivity_over_relaxation_time_1e18_per_ohm_m_s": {"300 K": [0.066, 0.65, 6.4, 58], "600 K": [0.063, 0.63, 6.2, 58], "900 K": [0.061, 0.61, 6.0, 57]}, "fermi_level_above_the_conduction_band_bottom_eV": {"300 K": [-0.08, -0.01, 0.08, 0.31], "600 K": [-0.21, -0.09, 0.05, 0.3], "900 K": [-0.38, -0.2, 0.0, 0.29]}, "conductivity_mass_in_electron_masses": {"300 K": [0.43, 0.43, 0.44, 0.48], "600 K": [0.45, 0.45, 0.46, 0.49], "900 K": [0.46, 0.46, 0.47, 0.5]}, "seebeck_mass_in_electron_masses": {"300 K": [0.84, 0.85, 0.99, 1.4], "600 K": [1.0, 1.0, 1.1, 1.4], "900 K": [1.2, 1.2, 1.2, 1.4]}, "highest_power_factor_over_relaxation_time_1e10_W_per_m_K2_s": {"300 K": 11, "600 K": 38, "900 K": 72}, "doping_at_that_power_factor_per_cm3": {"300 K": 4e+20, "600 K": 6e+20, "900 K": 9e+20}, "seebeck_coefficient_at_that_power_factor_microvolt_per_K": {"300 K": -66, "600 K": -104, "900 K": -121}, "with_a_coefficient_of_at_least_100_microvolt_per_K": {"highest_power_factor_over_relaxation_time_1e10_W_per_m_K2_s": {"300 K": 10}, "doping_at_that_power_factor_per_cm3": {"300 K": 2e+20}, "seebeck_coefficient_at_that_power_factor_microvolt_per_K": {"300 K": -101}}, "gap_of_these_bands_eV": 2.74}, "structure": {"cell": {"a": 3.652}, "sites": [["Sr", "1a", 0, 0, 0], ["S", "1b", 0.5, 0.5, 0.5]], "relaxed_in": "r²SCAN", "starting_structure": "a calculated one from the Materials Project"}, "ground_state": {"method": "r²SCAN", "program": "dft", "energy_above_hull_meV_per_atom": 302, "magnetic_order": "none"}, "notes_on_the_results": {"notes": ["The bands are r²SCAN's, corrected by a fit to HSE06's own levels at 58 k-points. Near the edges the fit misses a point that is left out of it by about 1 meV, on average.", "The bands have a gap of 2.74 eV, against a gap of 2.21 eV in r²SCAN with spin–orbit coupling.", "Within 0.3 eV of their bottom, the conduction bands have minima at Γ (one valley, shared by 2 bands) and at M (3 valleys, 0.11 eV higher). Valleys with a barrier of under 15 meV between them count as one.", "The highest power factor is sought among the dopings of 10¹⁷ to 10²¹ per cm³ that give the coefficient the carriers' own sign, and leave the Fermi level within 0.5 eV of the gap. At 300 K its coefficient is under 100 μV/K in size, so the carriers' own conduction of heat would leave a poor thermoelectric.", "The remaining notes are on the crystal's structure and ground state.", "The crystal lies 302 meV per atom above another structure of this formula, a measured one (COD 7101265) in space group Fm-3m."]}, "run_times": {"this_property": ["r²SCAN+SOC single point with band energies, 7 runs (2 atoms, 256 k-points): from 5 s (bands at 19 k-points) to 11 s (bands at 70 k-points) on 4 vCPUs (Intel Xeon), summing to 56 s.", "Gaussian-process model of a hybrid's correction to the bands, 3 runs: 2 s each on 4 vCPUs (AMD EPYC), summing to 6 s.", "HSE06+SOC single point with band energies, 2 runs (2 atoms, 5×5×5 k-mesh, light settings): 10 s (bands at 20 k-points) and 19 s (bands at 28 k-points) on 16 vCPUs (Intel Xeon).", "BoltzTraP2, band interpolation and Boltzmann transport (2 atoms, 5 bands, 200 irreducible k-points): 20 s on 4 vCPUs (AMD EPYC).", "BoltzTraP2, band interpolation and search for valleys (2 atoms, 5 bands, 200 irreducible k-points): 18 s on 4 vCPUs (AMD EPYC).", "Together these used 14 vCPU-minutes."]}}